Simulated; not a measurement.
{"property": "formation energy and charge levels of a defect in a 2D semiconductor or insulator", "host": "monolayer WS₂ (2H)", "formula": "WS2", "defect": "an interstitial of S inside the layer", "symbol": "S_i", "series": ["Interstitials in monolayer WS₂, with what is put in changing", "Monolayers with S as an interstitial, with the host changing", "S_i in monolayer WS₂, with the biaxial strain changing"], "method": "Plane-wave PAW DFT in our DFT code, on a free-standing monolayer that repeats only in its plane, with no symmetry and no vibrations. r²SCAN+rVV10 made 102 rough relaxations in a cell of 48 sites at one k-point, from different sites, remade bonds, random moves and net spins, and from the lowest neutral shapes among 120 relaxations in the learned potential PET-MAD and in another. r²SCAN+rVV10 relaxed the lowest few at each charge in the main cell of 108 sites at Γ, and HSE06, which has no dispersion here, relaxed the lowest few of those, and each charge's shape at the next. r²SCAN+rVV10 also tried HSE06's lowest. rev-vdW-DF2 relaxed only r²SCAN+rVV10's lowest, or failing that HSE06's. Each of these three functionals has its own lattice, which is held. Forces were brought under 0.025 eV/Å. The charges from −2 to +2 were tried. The screened hybrid is a single point on HSE06's structure. It is r²SCAN with a share of exact exchange that follows the sheet's calculated screening, from 7% at short range to 100% at long range. Spin–orbit coupling is only in the values that name it, which are single points with any moment along the normal. Each listed charge's lowest state in the main cell was tested by our DFT code's search for lower electronic states. A charged cell is corrected to a lone defect by our own form of the dielectric-slab correction (after Komsa and others, Phys. Rev. X 4, 031044), with r²SCAN+rVV10's static polarisabilities and the far atoms' potentials. The large cell has 243 sites.", "lab_check_and_known_error": "This kind missed its lab check for levels, sites and ionisation energies, and passed it for the type of doping. The levels were measured by tunnelling in Mo and W dichalcogenides on substrates, while these sheets are free, and are themselves uncertain by 0.1 to 0.35 eV. With spin–orbit shifts added, HSE06's one-electron levels missed 21 measured depths by 0.30 eV on average (14% of the gap, against a mark of 10%), mostly by being shallower, and ordered 87% of clearly different pairs rightly. Its charge transition levels missed 12 by 0.29 eV (15%), the screened hybrid's by 0.27 (14%), and both ordered only 55% rightly. HSE06 had the measured type of doping in 24 of 26 cases, and the site, shape or spin in 10 of 14, some of them measured on thicker crystals, and two hosts' ionisation energies missed by 3% on average. Before doubtful measurements were set aside those were 25 of 29, 10 of 15 and, for three hosts, 6%. No formation energy was checked against a measurement. In r²SCAN+rVV10, and mostly in Mo and W dichalcogenides, a cell about twice as large moved formation energies and levels by 0.02 eV on average (under 1% of the mean energy or gap), though a shallow carrier's can move by 0.2. In that functional VASP repeated 49 formation energies to 0.02 eV on average (0.7% of their mean size), and 99 levels to under 0.01 eV (0.3% of the gap). In 59 cases from across this kind, a search with three times the starts found an HSE06 state that was over 0.1 eV lower (4% of a typical gap) at 10 of 195 charges, by up to 0.85 eV, though at none in a Mo or W dichalcogenide.", "definitions": "A defect counts as named while its guests stay near their sites and no other atom leaves its own by most of a bond. Other defects of the same atoms, such as swaps, weren't searched in full. Charge transition levels are thermodynamic, between the lowest shapes and spins found at each charge, and include the weakly screened energy of charging a sheet in vacuum. Of the band gaps, only the screened hybrid's and G₀W₀'s have that energy too, so a level just beyond another method's edge (a negative depth) can be inside a free sheet's gap. The screened hybrid's depths can be a few tenths of an eV too large, as its gap is mostly wider than G₀W₀'s and lacks spin–orbit coupling. A substrate or a dielectric would narrow the gap, and make donors and acceptors shallower. A carrier spreads over the cell if its mean weight on the outer half of the atoms is over 60% of that on all. A charge that is only such a carrier isn't counted, and a method that doesn't hold a charge has no value for its levels. A defect that is positive at mid-gap acts as a donor, and one that is negative as an acceptor, while a neutral one may still be a deep trap. There two charges are given where a level lies within 0.1 eV, and a neutral defect's spread carrier counts as given up. The screening length is 2π times the in-plane polarisability. One-electron levels are Kohn–Sham eigenvalues above that method's valence band, aligned by the far atoms with no charge correction. They're among the ten bands on either side of the last filled one, less those that spread over the cell. Without spin or spin–orbit coupling each holds two electrons. HSE06's solid reservoirs have r²SCAN+rVV10's cells, which are scaled to its own minimum unless they hold layers, chains or molecules. In a limit that is rich in one of the host's elements, the monolayer sets the other's, and no further compound is considered. A method in which the monolayer is unstable against its elements has no such limits. Heights count from the bent sheet, and nearest atoms are in Å from the defect's middle, with z along the normal. Moments are Hirshfeld's. A small v is a vacancy.", "notes": ["In HSE06 and r²SCAN+rVV10 neutral S_i is metastable, since the same atoms are lower as another defect, which is described at the end. No barrier between them was calculated, and no other neutral value is of that form.", "S_i(-1) has another spin within 0.05 eV in HSE06, so its spin is undecided.", "In the screened hybrid the charge +2 is stable over less than 0.15 eV, which is within the method's error.", "In the screened hybrid the charge -2 is stable over less than 0.15 eV, which is within the method's error."], "host_values": {"lattice_constants_Å": {"HSE06": [3.159], "r²SCAN+rVV10": [3.17], "rev-vdW-DF2": [3.173]}, "bonds_in_HSE06_Å": {"W–S": [2.4]}, "band_gap_eV": {"HSE06": 2.36, "screened hybrid": 2.93, "r²SCAN+rVV10": 1.97, "rev-vdW-DF2": 1.86, "r²SCAN+rVV10 with spin–orbit coupling": 1.71, "G₀W₀ from r²SCAN, on HSE06's structure": 2.7}, "valence_band_from_the_vacuum_eV": {"HSE06": -6.11, "screened hybrid": -6.43, "r²SCAN+rVV10": -5.95, "rev-vdW-DF2": -5.93, "r²SCAN+rVV10 with spin–orbit coupling": -5.72}, "static_screening_length_in_r²SCAN+rVV10_Å": 37.7, "formation_energy_eV_per_formula_unit": {"HSE06": -2.74, "r²SCAN+rVV10": -2.55, "rev-vdW-DF2": -2.49}}, "formation_energy_when_neutral_eV": {"caution": "Some of these results are doubtful; see the notes after them.", "from α-S": {"HSE06": 7.04, "r²SCAN+rVV10": 6.86, "rev-vdW-DF2": 6.48, "r²SCAN+rVV10 in the large cell": 6.75}, "W-rich": {"HSE06": 8.41, "r²SCAN+rVV10": 8.14, "rev-vdW-DF2": 7.72}, "S-rich": {"HSE06": 7.04, "r²SCAN+rVV10": 6.86, "rev-vdW-DF2": 6.48}, "notes_on_the_results": {"caution": ["At the charge 0 the same atoms were 5.7 eV lower as another defect, in HSE06, which isn't counted."]}}, "energy_released_as_the_free_neutral_atom_joins_the_sheet_eV": {"HSE06": -4.21, "r²SCAN+rVV10": -3.79, "rev-vdW-DF2": -3.33, "r²SCAN+rVV10 in the large cell": -3.68}, "charge_with_the_Fermi_level_at_mid_gap": {"HSE06": "0", "screened hybrid": "0", "r²SCAN+rVV10": "0", "rev-vdW-DF2": "0"}, "charges_stable_within_the_gap": {"HSE06": [1, 0], "screened hybrid": [2, 1, 0, -1, -2]}, "charge_transition_levels": [{"transition": "(+2/+1)", "caution": "Some of these results are doubtful; see the notes after them.", "from_the_vacuum_eV": {"HSE06": -6.38, "screened hybrid": -6.42, "r²SCAN+rVV10": -6.42, "rev-vdW-DF2": -6.44, "r²SCAN+rVV10 with spin–orbit coupling": -6.41, "r²SCAN+rVV10 in the large cell": -6.46}, "above_the_valence_band_eV": {"HSE06": -0.27, "screened hybrid": 0.01, "r²SCAN+rVV10": -0.47, "rev-vdW-DF2": -0.51, "r²SCAN+rVV10 with spin–orbit coupling": -0.69, "r²SCAN+rVV10 in the large cell": -0.51}, "below_the_conduction_band_eV": {"HSE06": 2.63, "screened hybrid": 2.92, "r²SCAN+rVV10": 2.44, "rev-vdW-DF2": 2.37, "r²SCAN+rVV10 with spin–orbit coupling": 2.4, "r²SCAN+rVV10 in the large cell": 2.49}, "notes_on_the_results": {"caution": ["At the charge +2 the same atoms were 2.4 eV lower as another defect, in r²SCAN+rVV10's rough search, which isn't counted. At the charge +1 the same atoms were 3.4 eV lower as another defect, in r²SCAN+rVV10's rough search, which isn't counted."]}}, {"transition": "(+1/0)", "caution": "Some of these results are doubtful; see the notes after them.", "from_the_vacuum_eV": {"HSE06": -5.62, "screened hybrid": -5.58, "r²SCAN+rVV10": -5.59, "rev-vdW-DF2": -5.74, "r²SCAN+rVV10 with spin–orbit coupling": -5.58, "r²SCAN+rVV10 in the large cell": -5.65}, "above_the_valence_band_eV": {"HSE06": 0.49, "screened hybrid": 0.85, "r²SCAN+rVV10": 0.36, "rev-vdW-DF2": 0.18, "r²SCAN+rVV10 with spin–orbit coupling": 0.14, "r²SCAN+rVV10 in the large cell": 0.3}, "below_the_conduction_band_eV": {"HSE06": 1.87, "screened hybrid": 2.08, "r²SCAN+rVV10": 1.61, "rev-vdW-DF2": 1.68, "r²SCAN+rVV10 with spin–orbit coupling": 1.57, "r²SCAN+rVV10 in the large cell": 1.67}, "notes_on_the_results": {"caution": ["At the charge +1 the same atoms were 3.4 eV lower as another defect, in r²SCAN+rVV10's rough search, which isn't counted. At the charge 0 the same atoms were 5.7 eV lower as another defect, in HSE06, which isn't counted."]}}, {"transition": "(0/-1)", "caution": "Some of these results are doubtful; see the notes after them.", "from_the_vacuum_eV": {"HSE06": -3.71, "screened hybrid": -3.84, "r²SCAN+rVV10": -3.83, "rev-vdW-DF2": -3.74, "r²SCAN+rVV10 with spin–orbit coupling": -3.83, "r²SCAN+rVV10 in the large cell": -3.74}, "above_the_valence_band_eV": {"HSE06": 2.4, "screened hybrid": 2.59, "r²SCAN+rVV10": 2.12, "rev-vdW-DF2": 2.19, "r²SCAN+rVV10 with spin–orbit coupling": 1.89, "r²SCAN+rVV10 in the large cell": 2.22}, "below_the_conduction_band_eV": {"HSE06": -0.04, "screened hybrid": 0.34, "r²SCAN+rVV10": -0.15, "rev-vdW-DF2": -0.33, "r²SCAN+rVV10 with spin–orbit coupling": -0.18, "r²SCAN+rVV10 in the large cell": -0.24}, "notes_on_the_results": {"caution": ["At the charge 0 the same atoms were 5.7 eV lower as another defect, in HSE06, which isn't counted. At the charge -1 the same atoms were 5.4 eV lower as another defect, in HSE06, which isn't counted."]}}, {"transition": "(-1/-2)", "caution": "Some of these results are doubtful; see the notes after them.", "from_the_vacuum_eV": {"HSE06": -3.54, "screened hybrid": -3.54, "r²SCAN+rVV10": -3.59, "rev-vdW-DF2": -3.73, "r²SCAN+rVV10 with spin–orbit coupling": -3.59, "r²SCAN+rVV10 in the large cell": -3.65}, "above_the_valence_band_eV": {"HSE06": 2.57, "screened hybrid": 2.89, "r²SCAN+rVV10": 2.36, "rev-vdW-DF2": 2.2, "r²SCAN+rVV10 with spin–orbit coupling": 2.13, "r²SCAN+rVV10 in the large cell": 2.3}, "below_the_conduction_band_eV": {"HSE06": -0.21, "screened hybrid": 0.03, "r²SCAN+rVV10": -0.39, "rev-vdW-DF2": -0.34, "r²SCAN+rVV10 with spin–orbit coupling": -0.42, "r²SCAN+rVV10 in the large cell": -0.33}, "notes_on_the_results": {"caution": ["At the charge -1 the same atoms were 5.4 eV lower as another defect, in HSE06, which isn't counted. At the charge -2 the same atoms were 4.5 eV lower as another defect, in HSE06, which isn't counted."]}}], "agreement_of_the_methods": "HSE06, r²SCAN+rVV10 and rev-vdW-DF2 agree on the sign of the formation energy from the elements, and span 0.56 eV, or 8% of the largest. HSE06, screened hybrid, r²SCAN+rVV10 and rev-vdW-DF2 agree on its charge at mid-gap. From the vacuum, the 4 functionals' (+2/+1) levels span 0.06 eV, or 3% of HSE06's gap. From the vacuum, the 4 functionals' (+1/0) levels span 0.16 eV, or 7% of HSE06's gap. From the vacuum, the 4 functionals' (0/-1) levels span 0.13 eV, or 6% of HSE06's gap. From the vacuum, the 4 functionals' (-1/-2) levels span 0.19 eV, or 8% of HSE06's gap.", "states": [{"charge": 2, "method": "HSE06", "net_spin_μB": 0, "structure": "One S lies in the sheet's middle plane, in a hollow, with 3 W at 2.17 Å and 6 S at 2.48 Å.", "Bader_charges_e": ["S -0.36"], "one_electron_levels_in_the_gap_eV": {"HSE06": ["1.36: empty, 89% on S, 11% on W", "2.12: empty, 55% on W, 45% on S", "2.17 (×2): empty, 66% on W, 34% on S"], "r²SCAN+rVV10 with spin–orbit coupling": ["0.69 (×2): empty", "1.46 (×4): empty", "1.54 (×2): empty", "1.58 (×2): empty", "1.65 (×2): empty"]}, "charge_correction_eV": 3.18, "nearest_atoms": ["S 0.00 0.00 0.00", "W 1.88 -1.09 0.00", "W 0.00 2.17 0.00", "W -1.88 -1.09 0.00", "S 1.67 0.96 1.56", "S 0.00 -1.92 1.56", "S 1.67 0.96 -1.56", "S -1.67 0.96 1.56", "S 0.00 -1.92 -1.56", "S -1.67 0.96 -1.56"]}, {"charge": 1, "method": "HSE06", "net_spin_μB": 1, "structure": "One S lies 0.60 Å from the sheet's middle plane, in a hollow, with 3 W at 2.21 Å and 3 S at 2.37 Å. The sheet bends by 0.2 Å across the cell.", "largest_moments_μB": ["S 0.33", "S 0.14", "S 0.14", "S 0.14"], "Bader_charges_e": ["S -0.49"], "one_electron_levels_in_the_gap_eV": {"HSE06": ["0.28: up, filled, 77% on S, 23% on W", "2.28 (×2): up, empty, 68% on W, 32% on S", "2.34: up, empty, 56% on W, 44% on S", "1.63: down, empty, 80% on S, 20% on W", "2.30 (×2): down, empty, 68% on W, 32% on S", "2.36: down, empty, 55% on W, 45% on S"], "r²SCAN+rVV10 with spin–orbit coupling": ["0.14: filled", "1.00: empty", "1.56 (×2): empty", "1.61 (×2): empty", "1.65 (×2): empty"]}, "charge_correction_eV": 0.8, "nearest_atoms": ["S 0.00 0.00 -0.77", "W 0.00 2.14 -0.24", "W -1.85 -1.07 -0.23", "W 1.86 -1.07 -0.24", "S -1.84 1.06 -1.81", "S 0.00 -2.13 -1.81", "S 1.85 1.07 -1.81", "S -1.59 0.92 1.29", "S 1.59 0.92 1.29", "S 0.00 -1.84 1.29"]}, {"charge": 0, "method": "HSE06", "net_spin_μB": 0, "structure": "One S lies 1.07 Å from the sheet's middle plane, in a hollow, with 3 W at 2.28 Å and 3 S at 2.35 Å. The sheet bends by 0.3 Å across the cell.", "Bader_charges_e": ["S -0.57"], "one_electron_levels_in_the_gap_eV": {"HSE06": ["0.28: filled, 64% on S, 36% on W"], "r²SCAN+rVV10 with spin–orbit coupling": ["0.16 (×2): filled"]}, "nearest_atoms": ["S 0.00 0.00 -1.35", "W 1.81 -1.05 -0.44", "W 0.00 2.09 -0.45", "W -1.81 -1.05 -0.44", "S 0.00 -2.28 -1.91", "S 1.98 1.14 -1.91", "S -1.98 1.14 -1.91", "S 1.55 0.89 1.10", "S -1.55 0.89 1.10", "S 0.00 -1.79 1.10"], "next_states_found": [{"higher_by_eV": {"HSE06": 0.65}, "net_spin_μB": 4, "structure": "One S lies 1.18 Å from the sheet's middle plane, in a hollow, with 2 S at 2.25 Å and 3 W at 2.31 and 2.52 (×2) Å. Of the host's atoms, these have drawn apart: S–W from 2.40 to 3.44 Å (×2). The sheet bends by 0.2 Å across the cell."}]}, {"charge": -1, "method": "HSE06", "net_spin_μB": 3, "structure": "One S lies 0.89 Å from the sheet's middle plane, in a hollow, with 3 W at 2.29 and 2.36 (×2) Å and 2 S at 2.37 Å. Of the host's atoms, these have drawn apart: S–W from 2.40 to 3.47 Å (×2). The sheet bends by 0.2 Å across the cell.", "largest_moments_μB": ["W 1.30", "S 0.30", "S 0.28", "S 0.27", "S 0.09"], "Bader_charges_e": ["S -0.52"], "one_electron_levels_in_the_gap_eV": {"HSE06": ["0.40: up, filled, 50% on S, 50% on W", "0.59 (×2): up, filled, 55% on S, 45% on W", "0.84: up, filled, 52% on W, 48% on S", "0.14: down, filled, 52% on W, 48% on S", "0.90: down, filled, 60% on S, 40% on W", "1.85: down, empty, 74% on S, 26% on W", "2.24: down, empty, 62% on W, 38% on S", "2.35: down, empty, 65% on W, 35% on S"], "r²SCAN+rVV10 with spin–orbit coupling": ["0.31: filled", "0.42: filled", "0.52: filled", "0.65: filled", "0.72: filled", "1.21: empty", "1.54: empty", "1.65: empty"]}, "charge_correction_eV": 0.78, "nearest_atoms": ["S 0.00 0.00 -1.03", "W -1.57 -0.90 0.37", "W 2.09 -0.85 -0.35", "W 0.31 2.23 -0.35", "S -1.42 1.61 -2.01", "S 0.69 -2.04 -2.01", "S 2.11 1.22 -1.87", "S -1.19 1.24 1.39", "S 0.48 -1.65 1.39", "S 1.87 1.08 1.18", "S -2.86 -1.65 -1.41", "W -2.84 2.08 -0.10", "W 0.38 -3.50 -0.10"], "next_states_found": [{"higher_by_eV": {"HSE06": 0.03}, "net_spin_μB": 1, "structure": "One S lies 0.89 Å from the sheet's middle plane, in a hollow, with 3 W at 2.27 and 2.36 (×2) Å and 2 S at 2.38 and 2.40 Å. Of the host's atoms, these have drawn apart: S–W from 2.40 to 3.51 Å (×2). The sheet bends by 0.2 Å across the cell."}]}, {"charge": -2, "method": "HSE06", "net_spin_μB": 2, "structure": "One S lies 1.18 Å from the sheet's middle plane, in a hollow, with 3 W at 2.33 and 2.43 (×2) Å and 2 S at 2.42 Å. Of the host's atoms, these have drawn apart: S–W from 2.40 to 3.49 Å (×2). The sheet bends by 0.3 Å across the cell.", "largest_moments_μB": ["W 1.25", "S 0.09", "W 0.06", "W 0.06", "S 0.05"], "Bader_charges_e": ["S -0.54"], "one_electron_levels_in_the_gap_eV": {"HSE06": ["0.08: up, filled, 57% on S, 43% on W", "0.80: up, filled, 61% on W, 39% on S", "0.94: up, filled, 73% on S, 27% on W", "1.06: up, filled, 61% on W, 39% on S", "1.18: up, filled, 56% on S, 43% on W", "0.03: down, filled, 54% on S, 46% on W", "0.23: down, filled, 55% on S, 45% on W", "1.03: down, filled, 73% on S, 27% on W", "1.24: down, filled, 60% on S, 40% on W"], "r²SCAN+rVV10 with spin–orbit coupling": ["0.12: filled", "0.66: filled", "0.75: filled", "0.82: filled", "0.88: filled", "1.03 (×2): filled", "1.69: empty"]}, "charge_correction_eV": 3.18, "nearest_atoms": ["S 0.00 0.00 -1.38", "W -1.51 -0.87 0.16", "S -1.48 1.77 -2.11", "S 0.79 -2.17 -2.11", "W 2.09 -0.84 -0.49", "W 0.31 2.23 -0.49", "S 2.16 1.25 -1.95", "S 0.49 -1.63 1.23", "S -1.17 1.24 1.23", "S 1.86 1.07 1.05", "S -2.87 -1.66 -1.55"]}], "lowest_neutral_shapes_of_the_search": [{"method": "r²SCAN+rVV10, roughly, in the small cell", "above_the_lowest_eV": 0.0, "net_spin_μB": 0, "structure": "One S lies 1.09 Å from the sheet's middle plane, in a hollow, with 3 W at 2.27, 2.33 and 2.35 Å and 3 S at 2.31, 2.36 and 2.45 Å. Of the host's atoms, these have drawn apart: S–W from 2.41 to 3.53 Å and S–W from 2.41 to 3.54 Å."}, {"method": "r²SCAN+rVV10, roughly, in the small cell", "above_the_lowest_eV": 0.02, "net_spin_μB": 0, "structure": "One S lies 1.05 Å from the sheet's middle plane, in a hollow, with 3 W at 2.29 Å and 3 S at 2.33 Å. The sheet bends by 0.1 Å across the cell."}, {"method": "r²SCAN+rVV10, roughly, in the small cell", "above_the_lowest_eV": 0.86, "net_spin_μB": 0, "structure": "One W lies 1.24 Å along the normal from a site of W, with 4 S at 2.08 and 2.25 (×3) Å and 6 W at 3.46 Å. From it, that site's other neighbours are 3 S at 3.56 Å. One S lies 0.84 Å along the normal from a site of W, with 1 W at 2.08 Å and 3 S at 2.20 Å."}, {"method": "r²SCAN+rVV10, roughly, in the small cell", "above_the_lowest_eV": 0.88, "net_spin_μB": 0, "structure": "One W lies 1.31 Å sideways from a site of W, with 7 S at 2.36, 2.40 (×4) and 2.63 (×2) Å and 4 W at 2.49 (×2) and 3.54 (×2) Å. From it, that site's other neighbours are 2 S at 3.94 Å. One S lies 1.05 Å sideways from a site of W, with 2 S at 2.21 Å and 3 W at 2.31, 2.33 and 2.36 Å."}], "the_same_neutral_atoms_as_another_defect": {"lower_by_eV": {"HSE06": 5.73, "r²SCAN+rVV10": 5.66}, "method": "HSE06", "net_spin_μB": 0, "structure": "One S lies 1.89 Å beyond the sheet's outer plane of atoms, in line with a site of S along the normal, with 1 S at 1.93 Å."}, "run_times": ["r²SCAN+rVV10 single point in our DFT code (48 atoms): 13 s on 4 vCPUs (AMD EPYC).", "r²SCAN+rVV10 rough relaxations of the search, up to eight in turn, in our DFT code, 21 runs (49 atoms): 50 to 1,362 s each on 4 vCPUs (AMD EPYC, Intel Xeon).", "relaxations with a learned potential, and not DFT (49 atoms): 11 s on one shared H100.", "relaxations with the learned potential PET-MAD, and not DFT (49 atoms): 163 s on 16 vCPUs (AMD EPYC).", "r²SCAN+rVV10 single point in our DFT code, 7 runs (108 to 109 atoms): 21 to 54 s each on 16 vCPUs (AMD EPYC).", "r²SCAN+rVV10 relaxation in our DFT code, 10 runs (109 atoms): 26 to 137 s each on 16 vCPUs (AMD EPYC, Intel Xeon).", "HSE06 single point in our DFT code (108 atoms): 15 s on one H200.", "HSE06 relaxation in our DFT code, 15 runs (109 atoms): 68 to 1,696 s each on 16 vCPUs (AMD EPYC, Intel Xeon).", "HSE06 relaxation in our DFT code, 3 runs (109 atoms): 12 to 22 s each on one H100.", "r²SCAN+rVV10 search for a lower electronic state in our DFT code, 6 runs (109 atoms): 87 to 337 s each on 16 vCPUs (AMD EPYC, Intel Xeon).", "HSE06 search for a lower electronic state in our DFT code, 5 runs (109 atoms): 460 to 806 s each on 16 vCPUs (AMD EPYC).", "screened hybrid single point in our DFT code (108 atoms): 20 s on one H200.", "screened hybrid single point with a search for a lower electronic state in our DFT code, 4 runs (109 atoms): 713 to 2,054 s each on 16 vCPUs (AMD EPYC).", "rev-vdW-DF2 single point in our DFT code (108 atoms): 19 s on 16 vCPUs (AMD EPYC).", "rev-vdW-DF2 relaxation with a search for a lower electronic state in our DFT code, 5 runs (109 atoms): 37 to 248 s each on 16 vCPUs (AMD EPYC, Intel Xeon).", "r²SCAN+rVV10 spin–orbit single point in our DFT code (108 atoms): 9 s on one H200.", "r²SCAN+rVV10 spin–orbit single point with a search for a lower electronic state in our DFT code, 5 runs (109 atoms): 110 to 351 s each on 32 vCPUs (AMD EPYC).", "r²SCAN+rVV10 single point in our DFT code (243 atoms): 12 s on one H100.", "r²SCAN+rVV10 relaxation in our DFT code, 4 runs (244 atoms): 78 to 201 s each on 32 vCPUs (AMD EPYC).", "HSE06 search for a lower electronic state in our DFT code (109 atoms): 33 s on one H100.", "screened hybrid single point with a search for a lower electronic state in our DFT code (109 atoms): 75 s on one H100.", "r²SCAN+rVV10 relaxation in our DFT code (244 atoms): 27 s on one H100."]}